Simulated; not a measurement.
{"subject": "Diffusion of one Pt adatom on Mo(211)", "series": ["Adatoms on Mo(211), in which the adatom changes", "Pt adatoms on metals' bcc (211) faces, in which the substrate's metal changes"], "substrate": "The cell has Mo₈₄ and one adatom, in 10.89 × 13.34 Å at 90°, and is 23.2 Å high. It was cut from the bcc crystal (a = 3.143 Å in r²SCAN+rVV10), with close-packed rows along x, and its lowest 36 atoms are held. The clean slab was relaxed in each semilocal method, also from one random shake, which found nothing lower by over 0.02 eV. No other reconstruction was tried, whatever the real face does.", "method": {"r²SCAN+rVV10": "Plane-wave PAW in the DFT code, with a cutoff of 570 eV (the middle of a smooth one), 3 × 3 k-points centred on Γ, Gaussian smearing of 0.15 eV extrapolated to zero, and a dipole correction. Sites and saddles were run without spin, unless a test of each found a lower magnetic state. Each site and saddle is converged to 0.03 eV/Å on DFT's own forces, and each saddle's DFT curvature along its path is negative or nearly zero, unless a doubt says otherwise. Forces had an SCF tolerance of 1e-6 eV an atom, which is looser than the default. Each energy had the default, and the program's search for lower electronic states. In a magnetic slab that search keeps the order of the slab's moments.", "PBEsol": "Converged in the same way at its own lattice constant (-0.4%), with a cutoff of 420 eV. Its points began at r²SCAN+rVV10's, and it had no search of its own for other sites or paths.", "RPBE": "Converged in the same way at its own lattice constant (+1.0%), with a cutoff of 420 eV. Its points began at r²SCAN+rVV10's, and it had no search of its own for other sites or paths.", "search": "The learned potential PET-MAD-S v1.6.0 and then PET-OMAD-S v1.0.0, corrected to this case's 32 r²SCAN+rVV10 points, proposed the structures. From 9 unlike places it found 2 sites and traced 3 paths between sites, and 2 exchanges with one surface atom, of which DFT followed the lowest if it came within about 0.6 eV of the hops. Every energy here is DFT's, but which sites a saddle joins, and the stability of each point in other directions, rest on that corrected potential.", "left_out": "The energies have no zero-point or thermal part, and no spin–orbit coupling. The cell is neutral, and the surface has no defects but those named."}, "known_errors": ["Against 87 measured barriers on flat faces, mostly of metals, r²SCAN+rVV10's median error is 26% (0.08 eV), more often too high than too low, which misses our mark of 20%. Between cases that share an adatom or a substrate and differ by over 0.1 eV, it has the right order in 169 of 186 pairs, with a mean error of 47% of the mean difference. The measurements have errors too, and those of different laboratories sometimes differ severalfold. On the 67 that all three have, the median errors are 25% in r²SCAN+rVV10, 26% in PBEsol and 19% in RPBE.", "Against 26 measured adsorption energies of metal atoms, nearly all on metals, r²SCAN+rVV10's median error is 26% (0.53 eV; always guessing the measured median gives 15%), and it binds too strongly in 21. That misses our mark of 10%.", "A harder search from other starts, begun on another potential, was made for 24 random cases of this sort. It changed none of 31 barriers by over 0.03 eV, and 2 more had a value in only one of the searches. Rearranged structures are only met by chance, and it met one over 0.1 eV below the usual search's lowest in 1 of those cases. In one its lowest site was 1.6 eV (20%) higher.", "In 15 random cases on flat metals, two more layers with a finer k-mesh and more vacuum changed barriers by a mean of 0.01 eV (2% of their mean size) and at most 0.03 eV, and adsorption energies by a mean of 0.04 eV (1% or less of their mean size) and at most 0.14 eV. In 1 case the larger cell gave no barrier. In one more the two cells' lowest sites were unlike structures, 2.8 eV apart.", "In 11 random cases on flat metals, a wider cell changed barriers by a mean of 0.01 eV (3% of their mean size) and at most 0.07 eV, and adsorption energies by a mean of 0.04 eV (1% of their mean size) and at most 0.11 eV. In one more the two cells' lowest sites were unlike structures, 1.1 eV apart."], "meanings": "An adsorption energy is from the clean slab and the free atom, and is negative where the atom binds. A barrier for hopping is the highest saddle on the lowest route that was found from the adatom's lowest site to a copy of it, less that site's energy. A structure counts as rearranged, and not as a site, if an atom of the slab has left its place, or if the adatom lies over 2 Å below where it would touch the slab from above (by covalent radii). In an exchange the adatom takes a surface atom's place, and that atom becomes the adatom. Its barrier also counts from the lowest site.", "doubts": ["Some of these results are doubtful; see the notes after them."], "energies_eV": {"barrier for hopping, in the easiest direction": {"r²SCAN+rVV10": 0.42, "PBEsol": 0.398, "RPBE": 0.326}, "barrier for hopping, in any other direction": {"r²SCAN+rVV10": 1.218, "PBEsol": 1.286, "RPBE": 0.915}, "barrier for exchange with a surface atom": {"r²SCAN+rVV10": 1.483, "PBEsol": 1.452, "RPBE": 1.36}, "adsorption energy": {"r²SCAN+rVV10": -6.984, "PBEsol": -7.271, "RPBE": -5.903}}, "agreement_between_methods": ["The barrier for hopping spans 0.094 eV among these 3 methods, or 25% of their mean size.", "The adsorption energy spans 1.368 eV among these 3 methods, or 20% of their mean size.", "Of the easiest hop and exchange, the easiest hop is lower in r²SCAN+rVV10, PBEsol and RPBE.", "They agree on the sign of each energy that more than one of them gives."], "rates_per_second": {"about": "At 25, 100, 250 and 400 °C, for crossing one copy of that saddle from the site that its barrier counts from, by transition-state theory with no tunnelling or recrossing. Every method takes r²SCAN+rVV10's prefactors, which treat the adatom alone, on a held slab, as a quantum harmonic oscillator. The prefactors haven't been checked against measurements, and an error of 0.1 eV in a barrier changes a rate 49-fold at 25 °C and 5.6-fold at 400 °C.", "hopping, in the easiest direction": {"prefactor": "1.3e12, 1.3e12, 1.3e12, 1.3e12 (from vibrations of 1.6, 2.1 and 3.7 THz at the site, and 2.4 and 3.9 THz across the saddle)", "r²SCAN+rVV10": "1.1e5, 2.8e6, 1.2e8, 9.5e8", "PBEsol": "2.5e5, 5.6e6, 1.9e8, 1.4e9", "RPBE": "4.1e6, 5.3e7, 9.6e8, 4.8e9", "fastest_over_slowest": "39, 19, 8, 5.1"}, "hopping, in any other direction": {"prefactor": "1.2e12, 1.2e12, 1.2e12, 1.2e12 (from vibrations of 1.6, 2.1 and 3.7 THz at the site, and 2.3 and 4.6 THz across the saddle)", "r²SCAN+rVV10": "3.1e-9, 4.2e-5, 2.2e0, 9.1e2", "PBEsol": "2.2e-10, 5.1e-6, 4.9e-1, 2.8e2", "RPBE": "4.1e-4, 5.2e-1, 1.8e3, 1.7e5", "fastest_over_slowest": "1.9e6, 1.0e5, 3.8e3, 6.0e2"}, "exchange with a surface atom": {"prefactor": "1.3e12, 1.3e12, 1.3e12, 1.3e12 (assumed to be that for hopping in the easiest direction, so these rates may be tenfold off or more)", "r²SCAN+rVV10": "1.1e-13, 1.2e-8, 6.9e-3, 1.0e1", "PBEsol": "3.8e-13, 3.3e-8, 1.4e-2, 1.8e1", "RPBE": "1.4e-11, 5.7e-7, 1.1e-1, 8.8e1", "fastest_over_slowest": "1.2e2, 46, 15, 8.3"}}, "routes_in_r²SCAN+rVV10": {"barrier for hopping, in the easiest direction": "The route runs along the close-packed rows. On the corrected potential the route has 1 move, of 2.7 Å, and advances by (-2.7, 0.0) Å.", "barrier for hopping, in any other direction": "The route runs across the close-packed rows. On the corrected potential the route has 2 moves, of 2.4 and 2.6 Å, and advances by (0.0, -4.5) Å.", "barrier for exchange with a surface atom": "On the corrected potential the Mo atom that is pushed out ends 5.0 Å from where the adatom was, across the close-packed rows."}, "sites_and_saddles_in_r²SCAN+rVV10": {"lowest site": {"nearest_neighbours_A": "1 Mo at 2.55, 2 Mo at 2.69, 1 Mo at 2.84", "height_over_the_clean_slab's_outermost_atom_A": 1.18, "most_displaced_atom_of_the_slab": "Mo, by 0.10 Å", "adatom's_Bader_charge_e": -0.97, "adatom's_Hirshfeld_moment_muB": 0.0, "cell's_moment_muB": 0.33, "change_in_the_work_function_eV": 0.1, "atoms_around_the_adatom_A": "Pt 0.00 0.00 0.00; Mo 1.01 0.00 -2.34; Mo -0.86 2.27 -1.16; Mo -0.86 -2.27 -1.16; Mo -1.77 0.00 -2.22; Mo 1.87 2.17 -1.15; Mo 1.87 -2.17 -1.16; Mo -0.01 2.23 -3.54; Mo -0.01 -2.23 -3.54"}, "saddle of the hop in the easiest direction": {"energy_over_the_lowest_site_eV": 0.42, "nearest_neighbours_A": "1 Mo at 2.57, 2 Mo at 2.61", "height_over_the_clean_slab's_outermost_atom_A": 1.33, "most_displaced_atom_of_the_slab": "Mo, by 0.09 Å", "adatom's_Bader_charge_e": -0.88, "adatom's_Hirshfeld_moment_muB": -0.01, "cell's_moment_muB": 0.22, "change_in_the_work_function_eV": 0.1, "adatom's_rough_share_of_the_motion_along_the_path": 0.93, "atoms_around_the_adatom_A": "Pt 0.00 0.00 0.00; Mo -0.62 0.00 -2.50; Mo 0.39 -2.22 -1.32; Mo 0.39 2.22 -1.32; Mo 2.16 0.00 -2.41; Mo -2.31 2.19 -1.30; Mo -2.31 -2.19 -1.30; Mo 3.07 -2.23 -1.31; Mo 3.07 2.23 -1.31; Mo -3.30 0.00 -2.42"}, "saddle of the hop in another direction": {"energy_over_the_lowest_site_eV": 1.218, "nearest_neighbours_A": "1 Mo at 2.45, 1 Mo at 2.47", "height_over_the_clean_slab's_outermost_atom_A": 2.08, "most_displaced_atom_of_the_slab": "Mo, by 0.09 Å", "adatom's_Bader_charge_e": -0.75, "adatom's_Hirshfeld_moment_muB": 0.0, "cell's_moment_muB": 0.3, "change_in_the_work_function_eV": 0.09, "adatom's_rough_share_of_the_motion_along_the_path": 0.99, "atoms_around_the_adatom_A": "Pt 0.00 0.00 0.00; Mo 1.39 0.00 -2.01; Mo -1.44 0.00 -2.01; Mo 0.39 2.21 -3.18; Mo 0.39 -2.21 -3.18; Mo -0.55 0.00 -4.44; Mo 4.00 0.00 -2.06"}, "saddle of the exchange": {"energy_over_the_lowest_site_eV": 1.483, "nearest_neighbours_A": "1 Mo at 2.55, 1 Mo at 2.58, 1 Mo at 2.62, 1 Mo at 2.82", "height_over_the_clean_slab's_outermost_atom_A": 0.79, "most_displaced_atom_of_the_slab": "Mo, by 1.54 Å, with its neighbours 1 Mo at 2.36, 1 Mo at 2.45, 1 Pt at 2.58 Å", "adatom's_Bader_charge_e": -1.02, "adatom's_Hirshfeld_moment_muB": 0.03, "cell's_moment_muB": 1.18, "change_in_the_work_function_eV": 0.07, "adatom's_rough_share_of_the_motion_along_the_path": 0.37, "atoms_around_the_adatom_A": "Pt 0.00 0.00 0.00; Mo -1.34 1.04 -1.90; Mo 0.01 -2.57 -0.18; Mo 1.49 1.03 -1.89; Mo 2.46 -1.14 -0.78; Mo -2.83 -1.17 -0.85; Mo -0.30 3.22 -0.78; Mo 0.50 -1.21 -3.12; Mo -2.19 -1.19 -3.19; Mo 2.39 3.24 -0.79; Mo -1.34 -3.44 -1.92; Mo 1.53 -3.41 -1.91"}, "end of the exchange": {"nearest_neighbours_A": "1 Mo at 2.64, 1 Mo at 2.71, 2 Mo at 2.75, 1 Mo at 2.81, 1 Mo at 2.88, 1 Mo at 2.98, 1 Mo at 3.02, 1 Mo at 3.11", "height_over_the_clean_slab's_outermost_atom_A": 0.07, "most_displaced_atom_of_the_slab": "Mo, by 2.91 Å, with its neighbours 1 Mo at 2.36, 1 Mo at 2.60, 1 Mo at 2.67 Å", "place": "in the place of the atom that it pushed out", "adatom's_Bader_charge_e": -1.19, "adatom's_Hirshfeld_moment_muB": 0.01, "cell's_moment_muB": 0.64, "change_in_the_work_function_eV": -0.01, "atoms_around_the_adatom_A": "Pt 0.00 0.00 0.00; Mo 0.80 0.05 -2.52; Mo -0.98 -2.20 -1.24; Mo -1.03 2.29 -1.11; Mo 2.74 0.07 -0.05; Mo -2.81 0.01 -0.05; Mo -1.71 -2.09 1.00; Mo 1.73 -2.13 -1.16; Mo 1.70 2.22 -1.15; Mo -1.93 0.06 -2.43"}}, "clean_surface": {"work_function_eV": {"r²SCAN+rVV10": 4.17, "PBEsol": 4.17, "RPBE": 3.91}, "top_layer's_d_band_centre_from_the_Fermi_level_eV": {"r²SCAN+rVV10": {"Mo": -0.21}}, "largest_Hirshfeld_moment_of_an_atom_muB": {"r²SCAN+rVV10": 0.22, "PBEsol": 0.0, "RPBE": 0.0}}, "free_atom": {"moment_muB": {"r²SCAN+rVV10": 2.0, "PBEsol": 2.0, "RPBE": 2.0}, "has_fractional_occupations_in": ["PBEsol"]}, "notes_on_the_results": {"doubts": ["For the end of the exchange, the program warned in r²SCAN+rVV10 that it couldn't confirm the electronic state as the lowest.", "The clean slab is magnetic in r²SCAN+rVV10 (up to 0.22 μB on an atom), but not in PBEsol and RPBE. That magnetism may be an error of the functional, which its values then carry."]}, "run_times": ["r²SCAN+rVV10 relaxation of a bulk metal in the DFT code (1 atoms): 9 s on 8 vCPUs (AMD EPYC).", "r²SCAN+rVV10 relaxation of a clean slab (84 atoms): 2,131 s on 16 vCPUs (AMD EPYC).", "search for sites and paths on the learned potential PET-MAD-S v1.6.0 (85 atoms): 344 s on 8 vCPUs (AMD EPYC).", "r²SCAN+rVV10 single points that steer the search in the DFT code, 7 runs (85 atoms): 16 to 152 s each on one H100.", "search for sites and paths on the learned potential PET-OMAD-S v1.0.0, corrected to the DFT points so far, 4 runs (85 atoms): 153 to 405 s each on 8 vCPUs (Intel Xeon).", "r²SCAN+rVV10 points that settle a minimum, and its search for lower states, in the DFT code, 3 runs (85 atoms): 172 to 355 s each on one H100.", "r²SCAN+rVV10 points that settle a saddle, and its search for lower states, in the DFT code, 3 runs (85 atoms): 145 to 325 s each on one H100.", "r²SCAN+rVV10 single point of a clean slab, with the search for lower states, in the DFT code (84 atoms): 154 s on one H100.", "r²SCAN+rVV10 states of a free atom in the DFT code (1 atoms): 323 s on 8 vCPUs (AMD EPYC).", "r²SCAN+rVV10 single points for the adatom's vibrations in the DFT code, 3 runs (85 atoms): 82 to 90 s each on one H100.", "PBEsol relaxation of a bulk metal in the DFT code (1 atoms): 7 s on 8 vCPUs (AMD EPYC).", "PBEsol relaxation of a clean slab, 2 runs (84 atoms): 53 to 301 s each on 16 vCPUs (AMD EPYC).", "PBEsol single point of a clean slab, with the search for lower states, in the DFT code (84 atoms): 290 s on 16 vCPUs (AMD EPYC).", "PBEsol states of a free atom in the DFT code (1 atoms): 16 s on 8 vCPUs (AMD EPYC).", "PBEsol points that settle a minimum, and its search for lower states, in the DFT code (85 atoms): 38 s on one H100.", "PBEsol points that settle a saddle, and its search for lower states, in the DFT code, 3 runs (85 atoms): 33 to 44 s each on one H100.", "RPBE relaxation of a bulk metal in the DFT code (1 atoms): 7 s on 8 vCPUs (AMD EPYC).", "RPBE relaxation of a clean slab, 2 runs (84 atoms): 43 to 375 s each on 16 vCPUs (AMD EPYC).", "RPBE single point of a clean slab, with the search for lower states, in the DFT code (84 atoms): 322 s on 16 vCPUs (AMD EPYC).", "RPBE states of a free atom in the DFT code (1 atoms): 24 s on 8 vCPUs (AMD EPYC).", "RPBE points that settle a minimum, and its search for lower states, in the DFT code (85 atoms): 35 s on one H100.", "RPBE points that settle a saddle, and its search for lower states, in the DFT code, 3 runs (85 atoms): 33 to 47 s each on one H100."]}